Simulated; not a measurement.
{"formula": "RbBi2(SeO3)F5", "space_group": "P2_1/c", "property": "Bader charges", "method": {"name": "r²SCAN, with Bader's analysis of the density", "program": "our DFT code", "known_error": "In our tests on over 100 crystals, our DFT code's and VASP's mean charges of an element differed by 0.01 e in the median, and by about 0.3 e at most, in perchlorates, where our DFT code's match a calculation with all the electrons."}, "notes": ["A Bader charge is not an oxidation state: in a salt it's usually smaller, and in an alloy it also counts how the atoms share the space.", "Our own script averages the atoms' charges, and gives any maximum of the density on a bond between two like atoms of a non-metal or metalloid to those atoms.", "The values leave out spin–orbit coupling.", "The remaining notes are on the crystal's structure and ground state.", "With spin–orbit coupling a gap in r²SCAN is usually too narrow, so it needn't be nearer the real one than the gap without."], "caution": "The crystal's structure or ground state is in some doubt; see the notes after the results.", "structure": {"cell": {"a": 9.493, "b": 8.86, "c": 8.954, "beta": 91.8}, "sites": [["Rb", "4e", 0.0128, 0.2431, 0.0213], ["Bi", "4e", 0.2571, 0.507, 0.2638], ["Bi", "4e", 0.2925, 0.5313, 0.7694], ["Se", "4e", 0.4811, 0.242, 0.4763], ["O", "4e", 0.3646, 0.7311, 0.9232], ["O", "4e", 0.4868, 0.6092, 0.6394], ["O", "4e", 0.4971, 0.0913, 0.3577], ["F", "4e", 0.0308, 0.0118, 0.7596], ["F", "4e", 0.1739, 0.748, 0.2154], ["F", "4e", 0.2098, 0.0236, 0.5119], ["F", "4e", 0.2154, 0.0134, 0.0117], ["F", "4e", 0.2335, 0.2466, 0.7663]], "relaxed_in": "r²SCAN", "starting_structure": "a measured one from the Crystallography Open Database"}, "values": {"mean_charges_e": {"Rb": 0.91, "Bi": 2.21, "Se": 2.08, "O": -1.16, "F": -0.79}, "mean_basin_volumes_Å3": {"Rb": 24.1, "Bi": 17.0, "Se": 15.2, "O": 13.9, "F": 14.6}}, "ground_state": {"method": "r²SCAN", "program": "our DFT code", "energy_above_hull_meV_per_atom": 0, "magnetic_order": "none"}, "notes_on_the_results": {"notes": ["The remaining notes are on the crystal's structure and ground state.", "The crystal's relaxation began in space group P-1 with 48 atoms in the primitive cell, and ended within 0.03 Å of the higher symmetry of space group P2_1/c.", "The ground state's band edges weren't searched for again with spin–orbit coupling, so its gap with that may be too wide.", "Without spin–orbit coupling, a wide gap in r²SCAN of an oxide of Bi is typically within about 10% of the measured edge of absorption."]}, "run_times": {"this_property": ["Our DFT code, r²SCAN single point with Bader charges (48 atoms, 54 k-points): 43 s on 16 vCPUs (AMD EPYC)."]}}